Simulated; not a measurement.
{"formula": "La2MnZn3Ge4", "space_group": "P-4m2", "property": "magnetic moments under pressure", "method": {"name": "r²SCAN, from cells of slightly less and more volume with the shape and atoms relaxed, at 0 K", "program": "dft", "known_error": "In our tests of r²SCAN on three strongly magnetic metals, the net moment's fall with pressure was within 12% of the measured one in two of them, but three times too small in YFe₂, and in 29 crystals whose d ln m/d ln V was 1 or more, another meta-GGA found no magnetic order in half, and typically differed by a factor of two in the rest."}, "notes": ["The remaining notes are on the crystal's structure and ground state.", "r²SCAN can give a metal moments that are too large, or that the real one lacks, and can choose the wrong order."], "caution": "The crystal's structure or ground state is in some doubt; see the notes after the results.", "values": {"log_moment_slope_with_log_volume": 0.52, "hydrostatic_bulk_modulus_GPa": 76.6}, "structure": {"cell": {"a": 4.399, "c": 10.26}, "sites": [["La", "2g", 0, 0.5, 0.2601], ["Mn", "1a", 0, 0, 0], ["Zn", "1b", 0.5, 0.5, 0], ["Zn", "2g", 0, 0.5, 0.6253], ["Ge", "1c", 0.5, 0.5, 0.5], ["Ge", "1d", 0, 0, 0.5], ["Ge", "2g", 0, 0.5, 0.8662]], "relaxed_in": "r²SCAN", "starting_structure": "a calculated one from the Alexandria database"}, "ground_state": {"method": "r²SCAN", "program": "dft", "energy_above_hull_meV_per_atom": 38, "magnetic_order": "antiferromagnetic"}, "notes_on_the_results": {"notes": ["With 2% less and more volume (steps of 0.02 in ln V), and the shape and atoms relaxed, in the same magnetic order, the pressure changes by +1.61 and −1.46 GPa, which is a bulk modulus of 76.6 GPa. Each 1% of volume changes a by 0.40% and c by 0.20%.", "The integral of the spin density's size, which is 0.45 μB per atom, changes by −1.05% when squeezed and by +1.01% when stretched, so d ln m/d ln V is 0.52.", "The remaining notes are on the crystal's structure and ground state.", "Against the structure on which the magnetic orders were first compared, the lowest one's relaxation strains the crystal by up to 1.9%."]}, "run_times": {"this_property": ["r²SCAN relaxation in a fixed cell, 5 runs (20 atoms, 243 k-points, spin-polarised): from 39 s (3 steps) to 90 s (4 steps) on 16 vCPUs, summing to 5.5 min."]}}